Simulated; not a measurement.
{"series": "surface segregation, as the strain changes (dopant: B; crystal: Ge; face: (001)-2×1; cover: none; in a cell of four dimers)", "what_changes": "the strain", "about": "These values are gathered from the members' own records, and the series may have further members that aren't given here. A pair of members is compared in the methods that have both. The methods disagree on it if two put it in opposite orders, each by more than any stated margin, and it's otherwise too close to tell if one is within that margin. Signs are counted likewise. A percentage is null where the mean size is within the margin. Agreement between methods doesn't show that they're right.", "quantities": [{"quantity": "the segregation energy from a deep layer to the lowest site in the outermost layer of the atoms that it replaces, with any cover left in place, in eV", "methods_and_checks": ["Plane-wave PAW DFT on slabs in the DFT code, with no zero-point terms. The structures were relaxed with r²SCAN+rVV10, and any other method is a single point on those. This sort of step missed our check against measurements. Against 6 measured segregation enthalpies on Si(001) and Ge(001), r²SCAN+rVV10 was off by 0.29 eV on average (53% of their mean size), and too low in 4. On the same structures the error was 0.30 eV (53%) in HSE06-D3(BJ), 0.26 eV (47%) in rev-vdW-DF2, 0.28 eV (51%) in RPBE. Of 9 differences over 0.3 eV between those cases, r²SCAN+rVV10 had the right sign in 8, and was off by 0.39 eV (72%) on average. The references are all one laboratory's, from growth that may not have reached equilibrium, and no compound was checked. RPBE has no dispersion term, so can put a state that dispersion binds, as it does a large adsorbed molecule, far too high. The methods' agreement is therefore also counted without it. "], "members": [{"member": "strained by −3.0% in its plane", "note": "Its own record lists a doubt.", "r²SCAN+rVV10": 0.55, "HSE06-D3(BJ)": 0.63, "rev-vdW-DF2": 0.69, "RPBE": 0.65}, {"member": "none", "note": "Its own record lists a doubt.", "r²SCAN+rVV10": 0.06, "HSE06-D3(BJ)": 0.07, "rev-vdW-DF2": 0.45, "RPBE": 0.49}], "agreement": {"margin": 0.03, "all methods but RPBE": {"on_each_member's_sign": {"agree": 2, "disagree": 0}, "on_each_pair's_order": {"agree": 1, "disagree": 0}}, "all methods": {"on_each_member's_sign": {"agree": 2, "disagree": 0}, "on_each_pair's_order": {"agree": 1, "disagree": 0}}, "HSE06-D3(BJ) against r²SCAN+rVV10": {"on_each_member's_sign": {"agree": 2, "disagree": 0}, "on_each_pair's_order": {"agree": 1, "disagree": 0}, "mean_difference": 0.045, "mean_absolute_difference_as_percent_of_the_mean_size": 14.8, "mean_absolute_difference_in_changes_between_members_as_percent_of_their_mean_size": 14.3}, "rev-vdW-DF2 against r²SCAN+rVV10": {"on_each_member's_sign": {"agree": 2, "disagree": 0}, "on_each_pair's_order": {"agree": 1, "disagree": 0}, "mean_difference": 0.265, "mean_absolute_difference_as_percent_of_the_mean_size": 86.9, "mean_absolute_difference_in_changes_between_members_as_percent_of_their_mean_size": 51.0}, "RPBE against r²SCAN+rVV10": {"on_each_member's_sign": {"agree": 2, "disagree": 0}, "on_each_pair's_order": {"agree": 1, "disagree": 0}, "mean_difference": 0.265, "mean_absolute_difference_as_percent_of_the_mean_size": 86.9, "mean_absolute_difference_in_changes_between_members_as_percent_of_their_mean_size": 67.3}}}, {"quantity": "the segregation energy from a deep layer to the lowest site in the second outermost layer of the atoms that it replaces, with any cover left in place, in eV", "methods_and_checks": ["Plane-wave PAW DFT on slabs in the DFT code, with no zero-point terms. The structures were relaxed with r²SCAN+rVV10, and any other method is a single point on those. This sort of step missed our check against measurements. Against 6 measured segregation enthalpies on Si(001) and Ge(001), r²SCAN+rVV10 was off by 0.29 eV on average (53% of their mean size), and too low in 4. On the same structures the error was 0.30 eV (53%) in HSE06-D3(BJ), 0.26 eV (47%) in rev-vdW-DF2, 0.28 eV (51%) in RPBE. Of 9 differences over 0.3 eV between those cases, r²SCAN+rVV10 had the right sign in 8, and was off by 0.39 eV (72%) on average. The references are all one laboratory's, from growth that may not have reached equilibrium, and no compound was checked. RPBE has no dispersion term, so can put a state that dispersion binds, as it does a large adsorbed molecule, far too high. The methods' agreement is therefore also counted without it. "], "members": [{"member": "strained by −3.0% in its plane", "note": "Its own record lists a doubt.", "r²SCAN+rVV10": 0.07, "HSE06-D3(BJ)": 0.1, "rev-vdW-DF2": 0.1, "RPBE": 0.03}, {"member": "none", "note": "Its own record lists a doubt.", "r²SCAN+rVV10": 0.0, "HSE06-D3(BJ)": -0.02, "rev-vdW-DF2": 0.27, "RPBE": 0.29}], "agreement": {"margin": 0.03, "all methods but RPBE": {"on_each_member's_sign": {"agree": 1, "disagree": 0, "too_close_to_tell": 1}, "on_each_pair's_order": {"agree": 0, "disagree": 1}}, "all methods": {"on_each_member's_sign": {"agree": 0, "disagree": 0, "too_close_to_tell": 2}, "on_each_pair's_order": {"agree": 0, "disagree": 1}}, "HSE06-D3(BJ) against r²SCAN+rVV10": {"on_each_member's_sign": {"agree": 1, "disagree": 0, "too_close_to_tell": 1}, "on_each_pair's_order": {"agree": 1, "disagree": 0}, "mean_difference": 0.005, "mean_absolute_difference_as_percent_of_the_mean_size": 71.4, "mean_absolute_difference_in_changes_between_members_as_percent_of_their_mean_size": 71.4}, "rev-vdW-DF2 against r²SCAN+rVV10": {"on_each_member's_sign": {"agree": 1, "disagree": 0, "too_close_to_tell": 1}, "on_each_pair's_order": {"agree": 0, "disagree": 1}, "mean_difference": 0.15, "mean_absolute_difference_as_percent_of_the_mean_size": 428.6, "mean_absolute_difference_in_changes_between_members_as_percent_of_their_mean_size": 342.9}, "RPBE against r²SCAN+rVV10": {"on_each_member's_sign": {"agree": 0, "disagree": 0, "too_close_to_tell": 2}, "on_each_pair's_order": {"agree": 0, "disagree": 1}, "mean_difference": 0.125, "mean_absolute_difference_as_percent_of_the_mean_size": 471.4, "mean_absolute_difference_in_changes_between_members_as_percent_of_their_mean_size": 471.4}}}]}